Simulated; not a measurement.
{"formula": "MgPaF6", "space_group": "I4/m", "property": "magnetic ground state among collinear orders", "method": {"name": "r²SCAN", "program": "dft", "known_error": "On compounds of Ce, Yb and the actinides in our tests, it told rightly whether a magnet has a net moment or is an antiferromagnet in 29 of 41, and gave moments to 30 of 43 that have no magnetic order. Its competing phases and elements may have used any of our builds. Put on one zero, their energies agreed within 0.13 meV per atom in nine of ten, but about one magnetic run in fifty ended in another state."}, "notes": ["The moments are spins alone, and a site's is that within a sphere whose radius is about 0.4 of its atom's shortest bond.", "The values with spin–orbit coupling rest on a further run, with no atom moved and the spins started along c. All the others leave it out.", "Few compounds of Pa have been made, so a missing competing phase is likelier than usual.", "A partly filled 5f shell has several states in r²SCAN, and a calculation can end in one that is up to 0.1 eV per atom above the lowest, with another gap and another ranking of the magnetic orders.", "The moments on protactinium are the spins alone, without the orbital moment, which opposes the spin and is usually as large or larger. The real moments on protactinium, and their order, may be quite different, or they may vanish.", "r²SCAN puts the filled 5f levels of protactinium too high and the empty ones too low, so the real gap may be much wider than r²SCAN's, as it was by 1.5 to 2 eV in our tests of three dioxides.", "With spin–orbit coupling a gap in r²SCAN is usually too narrow, so it needn't be nearer the real one than the gap without."], "caution": "Some of these results are doubtful; see the notes after them.", "structure": {"cell": {"a": 5.844, "c": 8.366}, "sites": [["Mg", "2a", 0, 0, 0], ["Pa", "2b", 0, 0, 0.5], ["F", "4e", 0, 0, 0.2369], ["F", "8h", 0.1974, 0.2757, 0]], "relaxed_in": "r²SCAN", "starting_structure": "a calculated one, made by putting other elements into a structure from the Materials Project or the Crystallography Open Database and relaxing it with the learned potential PET-OMat"}, "values": {"magnetic_order": "ferromagnetic", "kind_of_order_is_decided_in_this_method": false, "net_moment_μB_per_formula_unit": 1.0, "magnetisation_T": 0.082, "site_moments_μB": {"Pa": 0.79}, "with_spin_orbit": {"sizes_of_spin_moments_μB": {"Pa": 0.74}, "net_spin_moment_μB_per_formula_unit": 0.95}, "without_it_on_the_same_k_points": {"sizes_of_spin_moments_μB": {"Pa": 0.79}, "net_spin_moment_μB_per_formula_unit": 1.0}}, "ground_state": {"method": "r²SCAN", "program": "dft", "energy_above_hull_meV_per_atom": 32}, "notes_on_the_results": {"notes": ["The lowest orders that were compared lie within 1 meV per magnetic atom of each other, so in this method the crystal would order only below about 10 K, if at all, unless other pairs of spins couple more strongly.", "The magnetic order is undecided, since the lowest states are too close to rank with confidence. One of them has opposed spins and no net moment, and the values are for another.", "This is the lowest state found from five collinear starts. With the full k-points, and relaxed only where that promised a gain, the best other state, in which the share of Pa–Pa pairs that are opposed is all at 5.84 Å and half at 5.88 Å, lies within 0.1 meV per Pa of it."]}}